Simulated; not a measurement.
{"formula": "LiGaP2Se6", "space_group": "P-31c", "property": "electric field gradients and quadrupole couplings", "method": {"name": "r²SCAN+rVV10", "program": "dft", "known_error": "In our tests on 74 crystals, 83 quadrupole couplings of various elements lay typically 10% from the measured ones, and within 25% four times in five, though small ones can be far off."}, "notes": ["The gradients are for atoms at rest. Vzz is the tensor's principal value of largest size. A coupling is the size of eQVzz/h, for the isotope's tabulated quadrupole moment Q (Stone, IAEA, INDC(NDS)-0833, 2021).", "The remaining notes are on the crystal's structure and ground state.", "The gap in r²SCAN+rVV10 is typically 20 to 30% too narrow, by our tests."], "structure": {"cell": {"a": 6.303, "c": 13.377}, "sites": [["Li", "2c", "1/3", "2/3", 0.25], ["Ga", "2a", 0, 0, 0.25], ["P", "4f", "1/3", "2/3", 0.6672], ["Se", "12i", 0.0068, 0.3221, 0.6239]], "relaxed_in": "r²SCAN+rVV10", "starting_structure": "a guess, made by putting other elements into another crystal's structure, and relaxing or resizing it with learned potentials"}, "values": {"sites": {"Li": {"Vzz_1e21_V_per_m2": -0.023, "asymmetry": 0.0, "isotope": "7Li", "quadrupole_coupling_size_MHz": 0.022, "highest_NQR_line_MHz": 0.011}, "Ga": {"Vzz_1e21_V_per_m2": -0.91, "asymmetry": 0.0, "Vzz_axis": "along c", "isotope": "69Ga", "quadrupole_coupling_size_MHz": 3.76, "highest_NQR_line_MHz": 1.88}, "P": {"Vzz_1e21_V_per_m2": -0.169, "asymmetry": 0.0}, "Se": {"Vzz_1e21_V_per_m2": 44.4, "asymmetry": 0.57}}}, "ground_state": {"method": "r²SCAN+rVV10", "program": "dft", "energy_above_hull_meV_per_atom": 0, "magnetic_order": "none"}, "notes_on_the_results": {"notes": ["By Löwdin's projections, Ga's p orbital along the axis of Vzz holds 0.60 electrons, and the two across it 0.60 each on average. These counts move charge from anions to cations, so they compare only between sites with like neighbours, and to about 0.03 electron. In our tests an imbalance of under 0.2 electron followed the gradient poorly."]}, "run_times": {"this_property": ["r²SCAN+rVV10 single point with electric field gradients (20 atoms, 108 k-points): 22 s on 16 vCPUs (Intel Xeon).", "r²SCAN+rVV10 single point (20 atoms, 108 k-points): 15 s on 16 vCPUs (Intel Xeon).", "Together these used 9.9 vCPU-minutes."]}}